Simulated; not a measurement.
{"formula": "DyMnB4", "space_group": "Pbam", "property": "altermagnetism and spin splitting", "method": {"name": "r²SCAN", "program": "our DFT code", "known_error": "Its classing of a given order agreed with a second analysis for all 137 antiferromagnets in our tests, so it is as sure as the calculated order and structure."}, "notes": ["The class leaves out the moments of the 4f electrons that are held in the core, and so holds only while those have no order of their own.", "The remaining notes are on the crystal's structure and ground state.", "Dy is calculated as trivalent, with its 4f electrons held in the core, so their moment and levels are left out. Its PAW file is pslibrary's, regenerated with an added f projector that was set by agreement with VASP.", "r²SCAN can give a metal moments that are too large, or that the real one lacks, and can choose the wrong order."], "caution": "Some of these results are doubtful; see the notes after them.", "structure": {"cell": {"a": 5.936, "b": 11.504, "c": 3.4}, "sites": [["Dy", "4g", 0.127, 0.1507, 0], ["Mn", "4g", 0.1328, 0.4138, 0], ["B", "4h", 0.0236, 0.691, 0.5], ["B", "4h", 0.1123, 0.5466, 0.5], ["B", "4h", 0.1373, 0.9677, 0.5], ["B", "4h", 0.2157, 0.8149, 0.5]], "relaxed_in": "r²SCAN", "starting_structure": "a calculated one from the Materials Project"}, "values": {"is_altermagnet_without_4f_moments": false, "largest_spin_moment_within_a_sphere_without_4f_moments_μB": 2.2, "best_other_order_less_best_altermagnet_meV_per_magnetic_atom": null}, "ground_state": {"method": "r²SCAN", "program": "our DFT code", "energy_above_hull_meV_per_atom": 0, "magnetic_order_without_4f_moments": "antiferromagnetic"}, "notes_on_the_results": {"notes": ["In the calculated order, spins are parallel out to 4.24 Å, and opposed in 2/3 of the Mn–Mn pairs at 4.79 Å and in 2/3 at 5.88 Å. The real crystal's pattern can be another.", "It isn't an altermagnet, since a translation takes one spin's atoms to the other's, which makes the two spins' bands the same at every k-point. Of the orders that were searched, the best altermagnet lies within 4 meV per Mn of it, which is too close to rank. That compares the best order of each sort on the structure and k-points of the search's rougher runs, and so leaves out what each gains by relaxing. The two oppose about the same shares of the near pairs of spins, so a list of orders by those shares may show them as one."]}}